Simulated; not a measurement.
{"formula": "In4AsP3", "space_group": "P-43m", "property": "a dopant's or impurity's charge states, levels and formation energy", "of": {"defect": "interstitial Al"}, "series": ["Guests between the atoms in In4AsP3 (P-43m)", "Al between the atoms in different crystals"], "results": {"r²SCAN+rVV10": {"method": {"name": "r²SCAN+rVV10 supercell at one k-point, searched from several starting structures in PBEsol, corrected for its size, and set against HSE06's band edges, with the energies of the states that are stable or nearly so from a larger supercell of 96 atoms at four k-points", "program": "VASP 6.6.1 for the supercells and the alignment of the band edges, and our DFT code for the host's permittivities, gap in HSE06 and competing phases, with our own scripts for the search, the relaxations and the size correction", "known_error": "As it's run here, against 10 measured levels of interstitials (all in Si or Ge), this method was 0.08 eV off on average, or 7% of the gap (18% at worst), where guessing mid-gap is 27% off. Any that it didn't find in the gap (2) count as at its edge. That passed our mark. The tests of the method as it's run here weren't blind: the calculation, and our rules for which values count, were refined after results on those cases had been seen, though nothing was fitted to them. Formation energies were checked only for 8 interstitial 3d metals in Si, and were 0.43 eV (16%) from measured ones on average, and mostly too low.", "formation_energies": "They are VASP's, all lowered by 0.05 eV, which is our DFT code's difference from it on single points at a charge of +3, each with its own elements. That is because VASP's PAW files here are lighter."}, "values": {"host_band_gap_in_HSE06_eV": 1.15, "stable_charges": [3, 2, 1, 0], "transition_levels": [{"charges": "+3/+2", "above_valence_band_eV": 0.67, "below_conduction_band_eV": 0.48}, {"charges": "+2/+1", "above_valence_band_eV": 1.03, "below_conduction_band_eV": 0.12}, {"charges": "+1/0", "rests_on": "a hydrogen-like model with r²SCAN's band mass", "above_valence_band_eV": 1.14, "below_conduction_band_eV": 0.01, "kind": "shallow donor"}], "formation_energy_with_fermi_level_at_valence_band_top_eV": {"+3": 0.64, "+2": 1.3, "+1": 2.33, "0": 3.47}, "formation_energy_with_fermi_level_in_mid_gap_eV": 2.35, "growth_for_these_energies": {"favours_the_defect": "most", "chemical_potentials_from_elements_at_0_K_eV": {"Al": -0.76}, "in_equilibrium_with": ["elemental In", "solid InP from the Materials Project", "solid InAlP₂ from Alexandria"]}, "unpaired_electrons": {"+3": 0, "+2": 1, "+1": 0}, "capture_of_a_carrier": {"check_of_the_relaxation_energy": {"method": "r²SCAN+rVV10 in VASP, on its own structures, corrected for each cell's size", "in_the_first_supercell_at_one_k_point_eV": 0.2, "in_96_atoms_with_four_k_points_eV": 0.14, "note": "If the defect's level is nearly degenerate, those four can hide a real Jahn–Teller distortion, and that cell's value may itself be too low."}, "doubt": "In r²SCAN+rVV10 a larger supercell with four k-points makes the relaxation energy 30% lower. If the defect's level is nearly degenerate, those four can hide a real Jahn–Teller distortion, and that cell's value may itself be too low. Neither cell's value is known to be right. This capture's own is the first cell's, so it and the distance, Huang–Rhys factor, barrier and emission that go with it can't be trusted. The zero-phonon line doesn't depend on it.", "charge_before": 2, "captures": "hole", "zero_phonon_line_eV": 0.66, "relaxation_energy_eV": 0.2, "mean_phonon_energy_meV": 31, "huang_rhys_factor": null, "classical_barrier_to_nonradiative_capture_eV": null, "emission_peak_if_radiative_eV": null, "emission_width_at_300_K_eV": null}}, "bader_charges": {"method": "Bader's partition of r²SCAN+rVV10's density in our DFT code, on VASP's structures and spins, in units of e. They are usually much smaller than formal charges.", "by_the_cell's_charge": {"+3": {"guest": 2.16, "nearest_neighbours": [{"element": "As", "count": 1, "mean_charge": -1.2, "in_the_perfect_crystal": -0.86}, {"element": "P", "count": 3, "mean_charge": -1.33, "in_the_perfect_crystal": -0.96}]}, "+2": {"guest": 1.9, "nearest_neighbours": [{"element": "As", "count": 1, "mean_charge": -1.15, "in_the_perfect_crystal": -0.86}, {"element": "P", "count": 3, "mean_charge": -1.29, "in_the_perfect_crystal": -0.96}]}, "+1": {"guest": 1.56, "nearest_neighbours": [{"element": "As", "count": 1, "mean_charge": -1.09, "in_the_perfect_crystal": -0.86}, {"element": "P", "count": 3, "mean_charge": -1.22, "in_the_perfect_crystal": -0.96}]}}}, "second_code": {"method": "Our DFT code repeated the stable states in r²SCAN+rVV10 as single points on VASP's structures and spins, with its own PAW files and its own energies of the elements. It then searched each for a lower electronic state, with the spin free and the atoms held. The structures, the band edges, any change in a larger supercell and any hydrogen-like estimate are taken from the first calculation, so those aren't checked.", "levels_above_valence_band": {"(+3/+2)": {"VASP_eV": 0.67, "dft_eV": 0.67, "difference_as_percent_of_the_gap": 0.6}, "(+2/+1)": {"VASP_eV": 1.03, "dft_eV": 1.04, "difference_as_percent_of_the_gap": 0.8}}, "formation_energy_from_the_elements_in_mid_gap": {"VASP_eV": 1.64, "dft_eV": 1.59, "difference_as_percent": -3.0}, "search_by_charge": {"+3": "It found no state more than 0.05 eV lower.", "+2": "It found no state more than 0.05 eV lower.", "+1": "It found no state more than 0.05 eV lower."}}, "g0w0": {"method": "Our DFT code ran G₀W₀ from r²SCAN, without spin–orbit coupling, on the host's own cell, with a k-mesh of 3×3×3, and on the defect's closed shells, with the supercell's 48 sites and one k-point. A closed shell's quasiparticle gives the level with the atoms held, and our own code corrects that for the cell's size, taking its charge as a point. VASP's energy of the relaxation that follows is added where an electron leaves, and subtracted where one arrives. A level that takes several electrons at once is the mean of its steps. These levels weren't converged in the cell's size or checked against measurements, and a d or f level can depend strongly on the functional from which G₀W₀ starts.", "host's_gap_eV": 1.13, "levels": {"(+3/+2)": {"r²SCAN+rVV10's_level_as_percent_of_HSE06's_gap": 58, "G₀W₀'s_level_above_its_valence_band_eV": 0.71, "as_percent_of_its_gap": 63, "steps": [{"from_charge": 3, "to_charge": 2, "G₀W₀'s_level_with_the_atoms_held_eV": 0.8, "r²SCAN+rVV10's_relaxation_energy_eV": 0.04, "change_in_a_larger_supercell_eV": -0.05}]}, "(+2/+1)": {"r²SCAN+rVV10's_level_as_percent_of_HSE06's_gap": 90, "G₀W₀'s_level_above_its_valence_band_eV": 1.07, "as_percent_of_its_gap": 95, "steps": [{"from_charge": 1, "to_charge": 2, "G₀W₀'s_level_with_the_atoms_held_eV": 0.94, "r²SCAN+rVV10's_relaxation_energy_eV": 0.12, "change_in_a_larger_supercell_eV": 0.01}]}}}}, "HSE06": {"method": {"name": "HSE06 supercell at one k-point, with the atoms relaxed from where r²SCAN+rVV10 left them after a search in PBEsol, and corrected for its size, with r²SCAN+rVV10's changes of energy in a larger supercell of 96 atoms at four k-points", "program": "Our DFT code, after the semilocal runs in VASP 6.6.1, with our own scripts for the search, the relaxations and the size correction", "known_error": "As it's run here, against 9 measured levels of interstitials (all in Si or Ge), this method was 0.13 eV off on average, or 12% of the gap (28% at worst), where guessing mid-gap is 26% off. Any that it didn't find in the gap (2) count as at its edge. That missed our pass mark, since it lacked over a fifth of the levels. It gave no value for 1 more. The tests of the method as it's run here weren't blind: the calculation, and our rules for which values count, were refined after results on those cases had been seen, though nothing was fitted to them."}, "values": {"host_band_gap_eV": 1.15, "stable_charges": [3, 2, 1, 0], "transition_levels": [{"charges": "+3/+2", "above_valence_band_eV": 0.7, "below_conduction_band_eV": 0.45}, {"charges": "+2/+1", "above_valence_band_eV": 1.04, "below_conduction_band_eV": 0.1}, {"charges": "+1/0", "rests_on": "a hydrogen-like model with r²SCAN's band mass", "above_valence_band_eV": 1.15, "below_conduction_band_eV": 0.0, "kind": "shallow donor"}], "capture_of_a_carrier": {"check_of_the_relaxation_energy": {"method": "r²SCAN+rVV10 in VASP, on its own structures, corrected for each cell's size", "in_the_first_supercell_at_one_k_point_eV": 0.2, "in_96_atoms_with_four_k_points_eV": 0.14, "note": "If the defect's level is nearly degenerate, those four can hide a real Jahn–Teller distortion, and that cell's value may itself be too low."}, "doubt": "In r²SCAN+rVV10 a larger supercell with four k-points makes the relaxation energy 30% lower. If the defect's level is nearly degenerate, those four can hide a real Jahn–Teller distortion, and that cell's value may itself be too low. Neither cell's value is known to be right. This capture's own is the first cell's, so it and the distance, Huang–Rhys factor, barrier and emission that go with it can't be trusted. The zero-phonon line doesn't depend on it.", "charge_before": 2, "captures": "hole", "zero_phonon_line_eV": 0.7, "relaxation_energy_eV": 0.16, "mean_phonon_energy_meV": null, "huang_rhys_factor": null, "classical_barrier_to_nonradiative_capture_eV": null, "emission_peak_if_radiative_eV": null, "emission_width_at_300_K_eV": null}}}, "DD-RSH-CAM": {"method": {"name": "DD-RSH-CAM supercell at one k-point, with the atoms relaxed from where r²SCAN+rVV10 left them after a search in PBEsol, and corrected for its size, with r²SCAN+rVV10's changes of energy in a larger supercell of 96 atoms at four k-points", "program": "Our DFT code, after the semilocal runs in VASP 6.6.1, with our own scripts for the search, the relaxations and the size correction", "known_error": "As it's run here, against 9 measured levels of interstitials (all in Si or Ge), this method was 0.23 eV off on average, or 20% of the gap (54% at worst), and mostly too high, where guessing mid-gap is 26% off. Any that it didn't find in the gap (2) count as at its edge. That missed our pass mark, since it lacked over a fifth of the levels. It gave no value for 1 more. The tests of the method as it's run here weren't blind: the calculation, and our rules for which values count, were refined after results on those cases had been seen, though nothing was fitted to them."}, "values": {"host_band_gap_eV": 1.18, "stable_charges": [3, 2, 1, 0], "transition_levels": [{"charges": "+3/+2", "above_valence_band_eV": 0.71, "below_conduction_band_eV": 0.46}, {"charges": "+2/+1", "above_valence_band_eV": 1.06, "below_conduction_band_eV": 0.12}, {"charges": "+1/0", "rests_on": "a hydrogen-like model with r²SCAN's band mass", "above_valence_band_eV": 1.18, "below_conduction_band_eV": 0.0, "kind": "shallow donor"}], "capture_of_a_carrier": {"check_of_the_relaxation_energy": {"method": "r²SCAN+rVV10 in VASP, on its own structures, corrected for each cell's size", "in_the_first_supercell_at_one_k_point_eV": 0.2, "in_96_atoms_with_four_k_points_eV": 0.14, "note": "If the defect's level is nearly degenerate, those four can hide a real Jahn–Teller distortion, and that cell's value may itself be too low."}, "doubt": "In r²SCAN+rVV10 a larger supercell with four k-points makes the relaxation energy 30% lower. If the defect's level is nearly degenerate, those four can hide a real Jahn–Teller distortion, and that cell's value may itself be too low. Neither cell's value is known to be right. This capture's own is the first cell's, so it and the distance, Huang–Rhys factor, barrier and emission that go with it can't be trusted. The zero-phonon line doesn't depend on it.", "charge_before": 2, "captures": "hole", "zero_phonon_line_eV": 0.71, "relaxation_energy_eV": 0.15, "mean_phonon_energy_meV": null, "huang_rhys_factor": null, "classical_barrier_to_nonradiative_capture_eV": null, "emission_peak_if_radiative_eV": null, "emission_width_at_300_K_eV": null}}}}, "agreement": "The functionals r²SCAN+rVV10, HSE06 and DD-RSH-CAM agree that this defect can turn positive (a donor level), and that it is stable at a charge of +3, +2, +1 and 0. A level counts here however deep it is, and needn't dope the crystal. Of the levels that can be compared, (+3/+2) differs most: r²SCAN+rVV10, HSE06 and DD-RSH-CAM put it 58%, 61% and 60% of the way up their gaps, and differ by 3% of the gap. These results aren't independent: the hybrids start from r²SCAN+rVV10's structures and spins, or from each other's, and try no other charge, and r²SCAN+rVV10 takes HSE06's band edges.", "formation_energy_from_the_elements_in_mid_gap": {"about": "The guest comes from its element at 0 K, and any atom that it replaces returns to its own, so no compound limits their chemical potentials. The Fermi level is in the middle of HSE06's gap, and each method has its own lowest charge there. The elements have r²SCAN's structures and magnetic orders in each method, but for weak moments and moves worth under 0.05 eV, and any change that r²SCAN found in a larger supercell is added in each. Unless it's noted otherwise, the r²SCAN and rev-vdW-DF2 values are VASP's, shifted by our DFT code's difference from it on single points in r²SCAN. The HSE06 value comes from the same code and supercells as its levels, with no dispersion forces. The rev-vdW-DF2 value comes from single points in VASP on r²SCAN's structures and spins, at each charge within 0.5 eV of the lowest in r²SCAN. HSE06's and rev-vdW-DF2's formation energies haven't been checked against measurements. The charge in mid-gap is +3 in r²SCAN+rVV10, +3 in HSE06, +2 in rev-vdW-DF2.", "r²SCAN+rVV10": {"program": "VASP, shifted towards our DFT code", "charge": 3, "energy_eV": 1.59}, "HSE06": {"program": "our DFT code", "charge": 3, "energy_eV": 1.56, "by_charge_with_fermi_level_at_valence_band_top_eV": {"+3": -0.16, "+2": 0.54, "+1": 1.58}}, "rev-vdW-DF2": {"program": "VASP, shifted towards our DFT code", "charge": 2, "energy_eV": 1.57}, "agreement": {"on_the_sign": "they agree", "spread_eV": 0.03, "spread_as_percent_of_the_mean_size": 2}}, "explaining_quantities": {"about": "These are for the first supercell, and the charges that came out stable, except those whose energy is only an estimate. Each functional relaxes from the last one's structure, and stops once it's predicted to gain under 8 meV more (16 in r²SCAN, after its first step), so distances may be a few hundredths of an Å off its own minimum, or still the last one's. One k-point can split bonds that should be equal, by as much as 6% for a soft centre in a narrow gap, and so a splitting of that size doesn't show a real distortion. A guest's move off its site may be false too. Orbitals are Kohn–Sham ones at the supercell's one k-point, which misses the band edges, and count from that functional's own valence-band top with no correction for the cell's charge, so they aren't transition levels. The nearest atoms needn't all be bonded.", "host_band_edges_on_r²SCAN+rVV10's_structure_with_the_mean_potentials_aligned": {"r²SCAN+rVV10": {"valence_band_top_eV": 0.0, "conduction_band_bottom_eV": 0.81}, "HSE06": {"valence_band_top_eV": -0.21, "conduction_band_bottom_eV": 0.93}}, "host_static_permittivity_in_r²SCAN_principal_values": [13.2, 13.2, 13.2], "r²SCAN+rVV10": {"moments_and_shares": "within VASP's atomic spheres", "by_charge": {"+3": {"no_atom_moved_in_this_functional": true, "nearest_atoms_Å": {"P": [2.43, 2.43, 2.44], "As": [2.52]}, "largest_move_of_a_host_atom_Å": 0.21, "the_cell's_moment_μB": 0, "highest_filled_orbital": {"eV": -0.69, "percent_on_the_guest": 0}, "lowest_empty_orbital": {"eV": 0.99, "percent_on_the_guest": 18}}, "+2": {"no_atom_moved_in_this_functional": true, "nearest_atoms_Å": {"P": [2.46, 2.46, 2.46], "As": [2.55]}, "largest_move_of_a_host_atom_Å": 0.19, "the_cell's_moment_μB": 1, "moment_on_the_guest_μB": 0.14, "highest_filled_orbital": {"eV": 0.86, "percent_on_the_guest": 19}, "lowest_empty_orbital": {"eV": 1.14, "percent_on_the_guest": 18}}, "+1": {"no_atom_moved_in_this_functional": true, "nearest_atoms_Å": {"P": [2.48, 2.49, 2.51], "As": [2.58], "In": [3.08, 3.09]}, "largest_move_of_a_host_atom_Å": 0.18, "the_cell's_moment_μB": 0, "highest_filled_orbital": {"eV": 1.04, "percent_on_the_guest": 20}, "lowest_empty_orbital": {"eV": 2.0, "percent_on_the_guest": 1}}}}, "HSE06": {"moments_and_shares": "Hirshfeld's and Voronoi's, in our DFT code", "by_charge": {"+3": {"nearest_atoms_Å": {"P": [2.43, 2.43, 2.44], "As": [2.52]}, "largest_move_of_a_host_atom_Å": 0.21, "the_cell's_moment_μB": 0, "highest_filled_orbital": {"eV": -0.72, "percent_on_the_guest": 0}, "lowest_empty_orbital": {"eV": 1.38, "percent_on_the_guest": 16}}, "+2": {"nearest_atoms_Å": {"P": [2.46, 2.46, 2.47], "As": [2.55]}, "largest_move_of_a_host_atom_Å": 0.18, "the_cell's_moment_μB": 1, "moment_on_the_guest_μB": 0.18, "highest_filled_orbital": {"eV": 1.01, "percent_on_the_guest": 18}, "lowest_empty_orbital": {"eV": 1.5, "percent_on_the_guest": 18}}, "+1": {"nearest_atoms_Å": {"P": [2.49, 2.5, 2.52], "As": [2.58], "In": [3.09, 3.09, 3.09]}, "largest_move_of_a_host_atom_Å": 0.17, "the_cell's_moment_μB": 0, "highest_filled_orbital": {"eV": 1.16, "percent_on_the_guest": 20}, "lowest_empty_orbital": {"eV": 2.42, "percent_on_the_guest": 3}}}}, "DD-RSH-CAM": {"moments_and_shares": "Hirshfeld's and Voronoi's, in our DFT code", "by_charge": {"+3": {"nearest_atoms_Å": {"P": [2.43, 2.43, 2.43], "As": [2.52]}, "largest_move_of_a_host_atom_Å": 0.21, "the_cell's_moment_μB": 0, "highest_filled_orbital": {"eV": -0.71, "percent_on_the_guest": 0}, "lowest_empty_orbital": {"eV": 1.45, "percent_on_the_guest": 16}}, "+2": {"nearest_atoms_Å": {"P": [2.46, 2.46, 2.47], "As": [2.55]}, "largest_move_of_a_host_atom_Å": 0.19, "the_cell's_moment_μB": 1, "moment_on_the_guest_μB": 0.17, "highest_filled_orbital": {"eV": 0.99, "percent_on_the_guest": 18}, "lowest_empty_orbital": {"eV": 1.56, "percent_on_the_guest": 18}}, "+1": {"nearest_atoms_Å": {"P": [2.49, 2.5, 2.51], "As": [2.58], "In": [3.08, 3.09, 3.09]}, "largest_move_of_a_host_atom_Å": 0.17, "the_cell's_moment_μB": 0, "highest_filled_orbital": {"eV": 1.13, "percent_on_the_guest": 19}, "lowest_empty_orbital": {"eV": 2.45, "percent_on_the_guest": 3}}}}}, "structure": {"host": {"relaxed_in": "r²SCAN+rVV10", "relaxed_by": "our DFT code", "cell": {"a": 5.934}, "sites": [["In", "4e", 0.2539, 0.2539, 0.2539], ["As", "1a", 0, 0, 0], ["P", "3c", 0, 0.5, 0.5]], "starting_structure": "an ordered model of a disordered alloy, made by putting other elements into a structure from the Materials Project or the Crystallography Open Database and relaxing it with the learned potential PET-OMat"}, "defect_in_r²SCAN+rVV10": {"supercell_vectors_Å": [[-5.934, -5.934, 5.934], [-5.934, 5.934, 5.934], [-5.934, 0.0, -11.868]], "the_16_nearest_atoms_from_the_guest_by_charge_Å": {"+3": [["P", 1.4, 1.41, 1.4], ["P", -1.4, 1.41, -1.4], ["P", -1.42, -1.4, 1.4], ["As", 1.47, -1.45, -1.45], ["In", -0.05, 0.04, 3.13], ["In", -0.01, 3.13, 0.01], ["In", -3.15, 0.04, 0.02], ["In", 0.01, 0.03, -3.16], ["In", -0.01, -3.16, 0.01], ["In", 3.18, 0.03, 0.0], ["As", 1.51, -1.51, 4.46], ["P", -1.5, -1.49, -4.48], ["P", 1.52, -4.47, 1.51], ["P", -1.52, -4.48, -1.52], ["P", 4.5, -1.5, 1.51], ["As", -4.49, -1.51, -1.53]], "+2": [["P", 1.42, 1.42, 1.41], ["P", -1.42, 1.42, -1.42], ["P", -1.42, -1.43, 1.41], ["As", 1.48, -1.47, -1.46], ["In", -0.03, 0.02, 3.11], ["In", -0.01, 3.11, 0.0], ["In", -3.13, 0.03, 0.02], ["In", 0.0, 0.01, -3.15], ["In", -0.01, -3.16, 0.0], ["In", 3.16, 0.02, 0.01], ["As", 1.52, -1.52, 4.47], ["P", -1.51, -1.51, -4.48], ["As", -4.48, -1.52, -1.54], ["P", 4.49, -1.51, 1.52], ["P", -1.51, 4.49, 1.51], ["P", 1.52, -4.49, 1.5]], "+1": [["P", -1.44, 1.43, -1.43], ["P", 1.44, 1.44, 1.43], ["P", -1.44, -1.47, 1.43], ["As", 1.49, -1.5, -1.48], ["In", -0.02, 0.0, 3.08], ["In", -3.09, 0.01, 0.03], ["In", -0.01, 3.11, 0.01], ["In", -0.03, -0.01, -3.12], ["In", 3.14, 0.0, 0.02], ["In", -0.01, -3.15, 0.0], ["P", 1.48, 1.49, -4.48], ["As", -4.46, -1.52, -1.54], ["P", -1.47, 1.5, 4.49], ["As", 1.53, -1.53, 4.47], ["P", 4.48, -1.52, 1.53], ["P", 4.5, 1.52, -1.49]]}}}, "notes": {"on all the methods": ["Charges from +3 to −1 were calculated, in a supercell of 48 atoms whose images lie 10.3 Å apart. There, at one mean-value k-point, away from Γ, VASP relaxed 48 defect structures with PBEsol, and then, with r²SCAN+rVV10, the best at each charge that the defect held. A relaxation stops, often at its first step in the second functional, once it is predicted to gain under 4 meV more in the first or 8 meV in the second (16 after its first step), and that gain is counted. One that runs out of steps may have up to 50 meV left. The size correction (after Kumagai and Oba) uses a static permittivity of 13.2. Of the structures in PBEsol, 28 began from random places, at charges of +3, +2 and +1. Where PBEsol left other forms near the best there, the lowest few were relaxed in r²SCAN+rVV10 too. That stage found no clearly lower state that is counted. Its best at 0 and −1 was so far from stable in PBEsol that it was taken no further.", "Only its likeliest places and some random ones were calculated, so a lower one may have been missed.", "A guest that takes a host atom's site, and leaves that atom between the others, can count as this defect too, but the search often misses such forms. The values aren't compared with those of the two as separate defects, which may cost less.", "Only the nearest neighbours are listed, so longer bonds may be left out.", "Every value leaves out spin–orbit coupling, which in r²SCAN+rVV10 narrows the host's gap by 0.05 eV (6%).", "The host was relaxed with its symmetry kept. On a coarser k-mesh that both codes took, VASP's gap with the supercell's PAW files differs from our DFT code's in HSE06 by −0.004 eV (−0.3%), and in DD-RSH-CAM by −0.033 eV (−2.8%).", "DD-RSH-CAM's share of exact exchange comes from the electronic permittivity in r²SCAN, and wasn't made self-consistent. Fitted to the screening in the random-phase approximation on r²SCAN's bands, its inverse range is 1.20 Å⁻¹.", "The search can still miss a lower structure. In 91 settled defects of a random sample, twelve further random starting structures at each charge that they held lowered the least energy at some Fermi level by over 0.1 eV in 11, in r²SCAN's first supercell. The median of those falls was 0.4 eV (17% of the gap), and the largest 1.9 eV. Counting unstable charges too, 27 of 424 states fell by over 0.1 eV. This record's values include no such further random structures.", "To scale any error here, 0.1 eV is 8.7% of this crystal's gap in HSE06. The tests and other runs of ours that the methods' notes cite mostly used earlier builds of the programs."], "on r²SCAN+rVV10": ["Aligned by the mean electrostatic potential, HSE06's valence-band top lies 0.21 eV below r²SCAN+rVV10's, and its conduction-band bottom 0.12 eV above r²SCAN+rVV10's, whose gap is 0.81 eV with the supercell's settings. Unless it is said below, a deep level stays put while those edges move, so its depth changes by that edge's shift.", "With r²SCAN+rVV10, VASP also relaxed the states that are stable or nearly so in a larger supercell, of 96 atoms whose images lie 14.5 Å apart, and corrected them likewise. That changed their energies by −0.05 eV at +3, −0.10 eV at +2 and −0.10 eV at +1. In that cell they and the perfect crystal were last relaxed with four k-points in place of one, which by itself changed their energies by up to 0.09 eV. The results include those changes, while the structures and the relaxation that follows a capture are the first cell's. Any other charge takes the change of the nearest one that was repeated. Counting from the valence-band top, the first cell alone gave (+3/+2) at 0.72 eV; (+2/+1) at 1.02 eV; (+1/0) shallow, under 0.01 eV from the conduction-band bottom by a hydrogen-like model.", "The level (+1/0) is shallow: no deeper state of its electron was found by a search that began in PBEsol, and a hydrogen-like model with a calculated band mass of 0.083 free-electron masses binds it by under 0.01 eV.", "At a charge of +3, it has 3 P at 2.43 Å and 1 As at 2.52 Å. At a charge of +2, with one unpaired electron, it has 3 P at 2.46 Å and 1 As at 2.55 Å. At a charge of +1, it has 3 P at 2.48 to 2.51 Å and 1 As at 2.58 Å.", "These energies put the crystal 4 meV per atom above its competing phases of other formulas, which is within the functional's error, so it is taken as level with them, which narrows the chemical potentials' range or fixes them. From its element at 0 K, whatever else that would form, it costs 0.76 eV less.", "At a charge of +2 the defect can capture a hole from the valence-band top, which frees 0.66 eV. The atoms then move, by 1.3 amu^½ Å in mass-weighted distance, and give 0.20 eV to phonons. Of that relaxation, 0.12 eV is the correction for the cell's size, mostly for the ions' polarisation beyond it. The motion and its forces are only those within the cell. By the forces that set off that motion, the phonons' mean energy is 31 meV. Any error in HSE06's gap passes into these energies. In our tests of an earlier version of this method in GaN, emission peaks were 0.15 to 0.9 eV too low, or 4 to 26% of its gap. In r²SCAN+rVV10 a larger supercell with four k-points makes the relaxation energy 30% lower. If the defect's level is nearly degenerate, those four can hide a real Jahn–Teller distortion, and that cell's value may itself be too low. Neither cell's value is known to be right. This capture's own is the first cell's, so it and the distance, Huang–Rhys factor, barrier and emission that go with it can't be trusted. The zero-phonon line doesn't depend on it.", "The size correction reaches 1.5 eV in the first supercell, so the energy at a charge of +3 is less sure.", "The chemical potentials rest on energies at 0 K in r²SCAN+rVV10, by our DFT code, of the elements, the host and any competing phases, each relaxed within its symmetry and searched for lower magnetic states in small cells. Those phases were picked from lists of known and predicted crystals by earlier calculations and learned potentials' estimates, so one may have been missed. Unmeasured cells that seem to be only the host with a little of the guest weren't counted.", "The potentials depend on a compound of which our lists have no measured structure. If it isn't really so stable, the defect would usually cost less."], "on HSE06": ["Our DFT code then relaxed the perfect cell and three of the defect's structures in HSE06, on the same lattice but without dispersion forces. The perfect cell's atoms hardly moved. The valence-band top and the gap of 1.15 eV are HSE06's by our DFT code for the crystal's own cell, whose atoms were relaxed likewise, but on a k-mesh and with its symmetry kept. That hardly changed the gap.", "At each structure's end our DFT code searched for a lower electronic state, with the net spin free. The atoms were held in that search, so it can miss a state that is lower only once they have moved. For the states that count it found none more than 0.03 eV lower.", "With r²SCAN+rVV10, VASP also relaxed the states that are stable or nearly so in a larger supercell, of 96 atoms whose images lie 14.5 Å apart, and corrected them likewise. That changed their energies by −0.05 eV at +3, −0.10 eV at +2 and −0.10 eV at +1. In that cell they and the perfect crystal were last relaxed with four k-points in place of one, which by itself changed their energies by up to 0.09 eV. HSE06 wasn't run in that cell, and its energies at those charges are given the same changes. Any other charge takes the change of the nearest one that was repeated.", "As the Fermi level rises through the gap, the defect's charge goes from +3 to +2, then +1, then 0. (+3/+2) lies 0.70 eV above the valence-band top and 0.45 eV below the conduction-band bottom. (+2/+1) lies 1.04 eV above the valence-band top and 0.10 eV below the conduction-band bottom. (+1/0) is shallow: no deeper state of its electron was found, and a hydrogen-like model with a calculated band mass of 0.083 free-electron masses binds it by under 0.01 eV. No negative state was found to be stable in the gap.", "Counting from the valence-band top, the study from r²SCAN+rVV10's energies, in the same gap, has (+3/+2) at 0.66 eV; (+2/+1) at 1.03 eV; (+1/0) shallow, under 0.01 eV from the conduction-band bottom by a hydrogen-like model.", "At a charge of +3, it has 3 P at 2.43 Å and 1 As at 2.52 Å. At a charge of +2, with one unpaired electron, it has 3 P at 2.46 Å and 1 As at 2.55 Å. At a charge of +1, it has 3 P at 2.50 Å and 1 As at 2.58 Å.", "The defect's own relaxation in HSE06 gained 0.01 eV at +3, 0.01 eV at +2 and 0.01 eV at +1.", "At a charge of +2 the defect can capture a hole from the valence-band top, which frees 0.70 eV. The atoms then move, by 1.2 amu^½ Å in mass-weighted distance, and give 0.16 eV to phonons. Of that relaxation, 0.08 eV is the correction for the cell's size, mostly for the ions' polarisation beyond it. The motion and its forces are only those within the cell. They relax too little within the cell for the phonons' energy to be told from noise. Any error in HSE06's gap passes into these energies. This hybrid's light, as it's calculated here, wasn't checked against measurement. In r²SCAN+rVV10 a larger supercell with four k-points makes the relaxation energy 30% lower. If the defect's level is nearly degenerate, those four can hide a real Jahn–Teller distortion, and that cell's value may itself be too low. Neither cell's value is known to be right. This capture's own is the first cell's, so it and the distance, Huang–Rhys factor, barrier and emission that go with it can't be trusted. The zero-phonon line doesn't depend on it.", "A shallow level's depth isn't the hybrid's own, since the model takes the mass and permittivity that the study in r²SCAN used."], "on DD-RSH-CAM": ["Our DFT code then relaxed the perfect cell and three of the defect's structures in DD-RSH-CAM, on the same lattice but without dispersion forces. The perfect cell's atoms hardly moved. The valence-band top and the gap of 1.18 eV are DD-RSH-CAM's by our DFT code for the crystal's own cell, whose atoms were relaxed likewise, but on a k-mesh and with its symmetry kept. That hardly changed the gap. DD-RSH-CAM's share of exact exchange falls from 100% at short range to 10% at long range, which is the inverse of the crystal's electronic permittivity, and is half way between at 0.4 Å.", "At each structure's end our DFT code searched for a lower electronic state, with the net spin free. The atoms were held in that search, so it can miss a state that is lower only once they have moved. For the states that count it found none more than 0.03 eV lower.", "With r²SCAN+rVV10, VASP also relaxed the states that are stable or nearly so in a larger supercell, of 96 atoms whose images lie 14.5 Å apart, and corrected them likewise. That changed their energies by −0.05 eV at +3, −0.10 eV at +2 and −0.10 eV at +1. In that cell they and the perfect crystal were last relaxed with four k-points in place of one, which by itself changed their energies by up to 0.09 eV. DD-RSH-CAM wasn't run in that cell, and its energies at those charges are given the same changes. Any other charge takes the change of the nearest one that was repeated.", "As the Fermi level rises through the gap, the defect's charge goes from +3 to +2, then +1, then 0. (+3/+2) lies 0.71 eV above the valence-band top and 0.46 eV below the conduction-band bottom. (+2/+1) lies 1.06 eV above the valence-band top and 0.12 eV below the conduction-band bottom. (+1/0) is shallow: no deeper state of its electron was found, and a hydrogen-like model with a calculated band mass of 0.083 free-electron masses binds it by under 0.01 eV. No negative state was found to be stable in the gap.", "Counting from the valence-band top, the study from r²SCAN+rVV10's energies, in HSE06's gap of 1.1 eV, has (+3/+2) at 0.66 eV; (+2/+1) at 1.03 eV; (+1/0) shallow, under 0.01 eV from the conduction-band bottom by a hydrogen-like model. That puts (+3/+2) 0.48 eV and (+2/+1) 0.12 eV below HSE06's conduction-band bottom.", "At a charge of +3, it has 3 P at 2.43 Å and 1 As at 2.52 Å. At a charge of +2, with one unpaired electron, it has 3 P at 2.46 Å and 1 As at 2.55 Å. At a charge of +1, it has 3 P at 2.50 Å and 1 As at 2.58 Å.", "The defect's own relaxation in DD-RSH-CAM gained 0.01 eV at +3, 0.01 eV at +2 and 0.01 eV at +1.", "At a charge of +2 the defect can capture a hole from the valence-band top, which frees 0.71 eV. The atoms then move, by 1.3 amu^½ Å in mass-weighted distance, and give 0.15 eV to phonons. Of that relaxation, 0.08 eV is the correction for the cell's size, mostly for the ions' polarisation beyond it. The motion and its forces are only those within the cell. They relax too little within the cell for the phonons' energy to be told from noise. Any error in DD-RSH-CAM's gap passes into these energies. This hybrid's light, as it's calculated here, wasn't checked against measurement. In r²SCAN+rVV10 a larger supercell with four k-points makes the relaxation energy 30% lower. If the defect's level is nearly degenerate, those four can hide a real Jahn–Teller distortion, and that cell's value may itself be too low. Neither cell's value is known to be right. This capture's own is the first cell's, so it and the distance, Huang–Rhys factor, barrier and emission that go with it can't be trusted. The zero-phonon line doesn't depend on it.", "A shallow level's depth isn't the hybrid's own, since the model takes the mass and permittivity that the study in r²SCAN used."]}, "run_times": ["HSE06 single point, with a search for lower states, in our DFT code, 2 runs (48 to 49 atoms): 94 to 139 s each on 8 vCPUs (AMD EPYC, Intel Xeon).", "HSE06 relaxation, with a search for lower states, in our DFT code, 4 runs (48 to 49 atoms): 65 to 328 s each on 8 vCPUs (AMD EPYC, Intel Xeon).", "HSE06 band edges of the host in our DFT code (8 atoms): 8 s on 16 vCPUs (AMD EPYC).", "HSE06 relaxation of the host's own cell in our DFT code (8 atoms): 31 s on 8 vCPUs (Intel Xeon).", "HSE06 band edges of the host in our DFT code (8 atoms): 15 s on 8 vCPUs (AMD EPYC).", "DD-RSH-CAM single point, with a search for lower states, in our DFT code, 2 runs (48 to 49 atoms): 57 to 132 s each on 8 vCPUs (AMD EPYC).", "DD-RSH-CAM relaxation, with a search for lower states, in our DFT code, 4 runs (48 to 49 atoms): 64 to 414 s each on 8 vCPUs (AMD EPYC, Intel Xeon).", "DD-RSH-CAM band edges of the host in our DFT code (8 atoms): 11 s on 16 vCPUs (AMD EPYC).", "DD-RSH-CAM relaxation of the host's own cell in our DFT code (8 atoms): 18 s on 8 vCPUs (AMD EPYC).", "DD-RSH-CAM band edges of the host in our DFT code (8 atoms): 14 s on 8 vCPUs (AMD EPYC).", "HSE06 single point of a reference in our DFT code (1 atoms): 11 s on 8 vCPUs (AMD EPYC).", "r²SCAN+rVV10 single point, with a search for lower states, in our DFT code, 4 runs (48 to 49 atoms): 34 to 96 s each on 8 vCPUs (AMD EPYC, Intel Xeon).", "r²SCAN+rVV10 single point of a reference in our DFT code (1 atoms): 4 s on 8 vCPUs (AMD EPYC).", "G₀W₀ of the host in our DFT code (8 atoms): 25 s on 16 vCPUs (Intel Xeon).", "G₀W₀ of a doped supercell in our DFT code, 2 runs (49 atoms): 84 to 172 s each on 16 vCPUs (Intel Xeon)."]}